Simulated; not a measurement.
{"formula": "Y6RuBi2", "space_group": "P-62m", "property": "magnetic ground state among collinear orders", "method": {"name": "r²SCAN+rVV10", "program": "dft", "known_error": "On metals with no moment on V to Ni or in an f shell in our tests, it told rightly whether a magnet has a net moment or is an antiferromagnet in 4 of 7, gave moments to 7 of 18 that have no magnetic order, and made weak magnets' moments several times too large. Its competing phases and elements may have used any of our builds. Put on one zero, their energies agreed within 0.13 meV per atom in nine of ten, but about one magnetic run in fifty ended in another state."}, "notes": ["The moments are spins alone, and a site's is that within a sphere whose radius is about 0.4 of its atom's shortest bond.", "A label such as Y1 counts that element's sites, in the structure's order.", "The values with spin–orbit coupling rest on a further run, with no atom moved and the spins started along c. All the others leave it out.", "The polarisation is averaged over about 0.1 eV."], "caution": "Some of these results are doubtful; see the notes after them.", "values": {"magnetic_order": "ferromagnetic", "kind_of_order_is_decided_in_this_method": true, "net_moment_μB_per_formula_unit": 2.81, "magnetisation_T": 0.13, "site_moments_μB": {"Y1": 0.27, "Y2": 0.11, "Ru": 0.17}, "spin_polarisation_at_fermi_level_percent": 24, "with_spin_orbit": {"sizes_of_spin_moments_μB": {"Y": {"from": 0.11, "to": 0.26}, "Ru": 0.17}, "net_spin_moment_μB_per_formula_unit": 2.73}, "without_it_on_the_same_k_points": {"sizes_of_spin_moments_μB": {"Y": {"from": 0.11, "to": 0.26}, "Ru": 0.17}, "net_spin_moment_μB_per_formula_unit": 2.72}, "list_of_orders": [{"order": "parallel spins", "energy_meV_per_magnetic_atom": 0}, {"order": "no moments", "energy_meV_per_magnetic_atom": 19.5}]}, "structure": {"cell": {"a": 8.338, "c": 4.179}, "sites": [["Y", "3f", 0.3968, 0, 0], ["Y", "3g", 0.7644, 0, 0.5], ["Ru", "1a", 0, 0, 0], ["Bi", "2d", "1/3", "2/3", 0.5]], "relaxed_in": "r²SCAN+rVV10", "starting_structure": "a calculated one from the Open Quantum Materials Database"}, "ground_state": {"method": "r²SCAN+rVV10", "program": "dft", "energy_above_hull_meV_per_atom": 7}, "notes_on_the_results": {"notes": ["By their coarse meshes of k-points, the list's energies can be several meV off.", "DFT often gives a metal weak moments that the real one lacks, so this one's may not be real.", "This is the lowest state found from eight collinear starts. The list's distances and energies, per magnetic atom, are from rougher runs with fewer k-points, on the structure relaxed from parallel spins. With the two compared states relaxed and with the full k-points, the best other state lies 16.0 meV per magnetic atom higher. The atoms that count as magnetic here are half of the Y and all of the Ru."]}}